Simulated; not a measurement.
{"formula": "Rb3SnBr6", "space_group": "R-3", "property": "effective masses", "method": {"name": "r²SCAN+rVV10 without spin–orbit coupling or phonons, as the bare bands' conductivity masses, averaged over each edge's carriers at 300 K", "program": "The DFT code and BoltzTraP2 26.3.1"}, "notes": ["A carrier's mass is the harmonic mean over directions.", "The distance to the next band is the least at one k-point, among the states within 0.1 eV of the edge.", "A density-of-states mass gives the effective density of states at 300 K, and can lie under the conductivity mass where a band isn't parabolic.", "Coordinates of k are in the reciprocal axes of the conventional cell."], "caution": "Some of these results are doubtful; see the notes after them.", "values": {"electron_mass_mₑ": 2.4, "electron_masses_by_direction_mₑ": {"in the ab plane": 2.3, "along c": 2.7}, "electron_density_of_states_mass_mₑ": 2.2, "effective_density_of_conduction_states_at_300_K_per_cm3": 8.4e+19, "conduction_bottom_at": "Γ", "distance_to_the_next_conduction_band_eV": 3.24, "hole_mass_mₑ": 7.7, "hole_masses_by_direction_mₑ": {"in the ab plane": 7.8, "along c": 7.5}, "hole_density_of_states_mass_mₑ": 5.4, "effective_density_of_valence_states_at_300_K_per_cm3": 3.2e+20, "valence_top_at": "zone-boundary point k = (0, 1, 0.5)", "distance_to_the_next_valence_band_eV": 1.3}, "structure": {"cell": {"a": 13.153, "c": 15.337}, "sites": [["Rb", "18f", 0.0158, 0.3897, 0.2527], ["Sn", "3a", 0, 0, 0], ["Sn", "3b", 0, 0, 0.5], ["Br", "18f", 0.023, 0.195, 0.3892], ["Br", "18f", 0.0392, 0.8605, 0.8998]], "relaxed_in": "r²SCAN+rVV10", "starting_structure": "a calculated one from the Alexandria database"}, "ground_state": {"method": "r²SCAN+rVV10", "program": "dft", "energy_above_hull_meV_per_atom": 48, "magnetic_order": "none"}, "notes_on_the_results": {"notes": ["The gap of these bands, 0.52 eV, is well under HSE06's with spin–orbit coupling, 1.05, so their edges may be other states than the real ones, or have other shapes.", "The remaining notes are on the crystal's structure and ground state.", "At its size, the gap in r²SCAN+rVV10 is typically 20 to 40% too narrow, by our tests, and can be under half the real one."], "on_the_method": {"known_error": "We have no test on bands as narrow as its holes', whose masses depend strongly on the functional, and whose real carriers often hop as small polarons."}}, "run_times": {"this_property": ["r²SCAN+rVV10 single point with band energies, 4 runs (20 atoms, 32 k-points): from 6 s (bands at 15 k-points) to 78 s (bands at 320 k-points) on 16 vCPUs, summing to 2.8 min.", "BoltzTraP2, band interpolation and Boltzmann transport (20 atoms, 2 bands, 112 irreducible k-points): 2 s on 4 vCPUs (Intel Xeon).", "Together these used 45 vCPU-minutes."]}}